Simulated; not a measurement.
{"material": "amorphous Be₀.₇Y₀.₃O₁.₁₅ on monolayer MoS₂", "family": "amorphous insulators on monolayer channels", "design": {"channel": "MoS2", "host": "Be", "guest": "Y", "share": 0.3, "nitrogen": 0}, "what": "one periodic stack of amorphous Be₀.₇Y₀.₃O₁.₁₅ and monolayer MoS₂, with two interfaces", "formula": "Be46Mo12Y20H8O80S24", "method": "A stack is periodic, with one perfect trigonal prismatic sheet of 12 formula units between the two faces of a film of the insulator. The film was melted and quenched alone by the learned potential PET-MAD, with every mass set to 25 u, and four hydrogens on each face, which extra anions balance (two H₂O in an oxide). Restraints kept it within 21 Å, the anions apart, and each hydrogen on an anion near its face. That potential, with D3's dispersion, laid the sheet on the film and set the stack's height. Then r²SCAN+rVV10 relaxed its atoms for up to about eight steps at Γ, and r²SCAN at one other k-point lined up the sheet and the film's middle by the potentials at their atoms. The insulator's edges are medians over 6 cells of the glass alone, which PET-MAD quenched and r²SCAN relaxed. They are from PBE0 with 1/ε∞ of exact exchange, in one snapshot of PET-MAD's zero-point and 300 K vibrations. The sheet is cut from the 2H crystal, as r²SCAN+rVV10 relaxes that. Its edges are the free sheet's in HSE06, each moved as spin–orbit coupling moves r²SCAN's. The code is our DFT code, but for the crystal, the spin–orbit shifts and the glass's ε∞, which are VASP's.", "check_against_measurements": {"summary": "This method failed its check, against 20 barriers for holes by photoemission on MoS₂ and WS₂ of one or more layers. A change of insulator was 1.31 eV off (root mean square), where 0.5 was allowed and predicting no change gives 1.28. The values were 1.0 eV off, and the worst, one each of TiO₂ and ZnO, 2.5 eV. Three changes of channel on silica were 0.95 eV off, against 0.57. Six conduction edges by internal photoemission were from 0.4 eV too low to 1.4 eV too high. These figures are from before hydrogen was tethered to the anions in the melt. The channel's gap, which the barrier for electrons subtracts, is unchecked, as are the density, the permittivity and the bonds.", "properties": {}}, "caveats": ["The barriers rest on the dipoles of the film's faces, which the potential and the assumed amount of hydrogen set, and the standard errors leave that out. The potential feels no long-range field, and nothing keeps a film unpolarised. So a stack's barriers are for the film's middle, between faces whose own can differ by 2 eV. An insulator that is grown on a sheet may meet it quite differently, and its screening of the sheet's gap isn't included.", "A stack has a gap if r²SCAN gives it over 0.3 eV at its one k-point. The others are averaged in, and the mean is unsound if they are the majority.", "By our own rule, a cell is partly crystallised if its cations' strongest Bragg peak is over half a perfect crystal's. Glassy ones have 0.15 to 0.4 of it, and some lie between.", "The hybrid's gaps of these glasses can miss those of real films by about 2 eV either way. Silica's is 9.9 eV against a measured 8.9 (Afanas'ev and Stesmans, 2000).", "The quick quench leaves defects in some films, such as molecules of water, or silicon with under four anions."], "this_stack": {"electron_barrier_ev": 3.65, "hole_barrier_ev": 1.203, "r2scan_gap_at_one_k_point_ev": 1.829}, "mean_of_all_stacks": {"electron_barrier_ev": 3.649, "hole_barrier_ev": 1.206, "percent_with_a_gap": 100.0}, "partly_crystallised": false, "strongest_bragg_peak_of_the_cations": 0.136, "closest_pair_across_without_hydrogen": {"atoms": "S–Be", "angstrom": 2.61}, "hydrogens_on_no_anion": 0, "oxygens_with_two_or_more_hydrogens": 0, "quench_ps": 14.7, "structure_from_learned_potential": {"lattice_angstrom": [[11.0, 0.0, 0.0], [-5.5, 9.526, 0.0], [0.0, 0.0, 22.517]], "sites_fractional": [["Mo", 0.1659, 0.6807, 0.0576], ["S", 0.8282, 0.3446, 0.989], ["S", 0.8337, 0.3493, 0.126], ["Mo", 0.3324, 0.0125, 0.0587], ["S", 0.9997, 0.6797, 0.9878], ["S", 0.999, 0.682, 0.1254], ["Mo", 0.1664, 0.179, 0.058], ["S", 0.8309, 0.8447, 0.9884], ["S", 0.8333, 0.8467, 0.1268], ["Mo", 0.333, 0.5129, 0.0592], ["S", 0.0002, 0.1805, 0.9879], ["S", 0.9994, 0.1833, 0.1245], ["Mo", 0.4985, 0.8467, 0.0595], ["S", 0.1673, 0.5134, 0.9892], ["S", 0.1641, 0.5132, 0.1269], ["Mo", 0.4993, 0.3452, 0.0592], ["S", 0.1673, 0.0133, 0.9886], ["S", 0.1641, 0.012, 0.127], ["Mo", 0.6659, 0.6791, 0.0585], ["S", 0.3338, 0.3452, 0.9905], ["S", 0.3317, 0.3452, 0.128], ["Mo", 0.8318, 0.0121, 0.0574], ["S", 0.5, 0.682, 0.9911], ["S", 0.4999, 0.6796, 0.1283], ["Mo", 0.6642, 0.1792, 0.0592], ["S", 0.3336, 0.8473, 0.9896], ["S", 0.3303, 0.8457, 0.1278], ["Mo", 0.8314, 0.5137, 0.057], ["S", 0.499, 0.1792, 0.99], ["S", 0.4983, 0.1786, 0.1287], ["Mo", 0.9989, 0.8465, 0.0569], ["S", 0.6629, 0.512, 0.9888], ["S", 0.6664, 0.513, 0.1272], ["Mo", 0.9982, 0.348, 0.0567], ["S", 0.6643, 0.013, 0.9901], ["S", 0.6672, 0.0131, 0.1274], ["Be", 0.1961, 0.231, 0.4411], ["Y", 0.1822, 0.9167, 0.4725], ["Be", 0.4175, 0.2287, 0.3629], ["O", 0.582, 0.4254, 0.4697], ["O", 0.4657, 0.398, 0.5968], ["Be", 0.8868, 0.7002, 0.8026], ["O", 0.8246, 0.0975, 0.7008], ["O", 0.7722, 0.235, 0.4692], ["O", 0.6825, 0.0629, 0.2662], ["Be", 0.8582, 0.2651, 0.8286], ["O", 0.3, 0.8611, 0.6422], ["Be", 0.8906, 0.9515, 0.5423], ["O", 0.6066, 0.7798, 0.2839], ["Be", 0.2892, 0.5004, 0.6995], ["O", 0.0731, 0.5879, 0.6642], ["O", 0.9531, 0.8745, 0.8005], ["O", 0.0584, 0.5167, 0.4541], ["Be", 0.732, 0.8278, 0.6493], ["O", 0.1358, 0.7298, 0.5329], ["O", 0.4161, 0.5154, 0.3021], ["Be", 0.8325, 0.0871, 0.6262], ["O", 0.4475, 0.1384, 0.798], ["O", 0.1547, 0.3037, 0.2949], ["Y", 0.252, 0.2255, 0.6994], ["Y", 0.52, 0.0979, 0.3068], ["Be", 0.5777, 0.5782, 0.4638], ["O", 0.4408, 0.1987, 0.678], ["Be", 0.121, 0.2943, 0.6088], ["O", 0.3661, 0.4936, 0.8818], ["O", 0.1317, 0.9724, 0.7033], ["Be", 0.8865, 0.4234, 0.2445], ["O", 0.3231, 0.7018, 0.4383], ["Be", 0.4253, 0.3278, 0.4607], ["O", 0.8838, 0.0211, 0.4828], ["O", 0.1625, 0.3598, 0.6746], ["Y", 0.4688, 0.5299, 0.7942], ["O", 0.8825, 0.6432, 0.6224], ["O", 0.4039, 0.9716, 0.4811], ["O", 0.2111, 0.6293, 0.8545], ["Be", 0.3522, 0.414, 0.5456], ["O", 0.9462, 0.6965, 0.737], ["Y", 0.7263, 0.3778, 0.4133], ["Be", 0.5605, 0.6224, 0.2678], ["O", 0.5549, 0.9629, 0.3872], ["Y", 0.3306, 0.971, 0.7297], ["Y", 0.9745, 0.312, 0.512], ["Y", 0.6433, 0.3316, 0.7343], ["O", 0.9204, 0.4677, 0.5587], ["O", 0.987, 0.5859, 0.2499], ["Y", 0.4611, 0.9966, 0.5724], ["Be", 0.1715, 0.6477, 0.4139], ["O", 0.7282, 0.3472, 0.2627], ["Y", 0.1719, 0.7694, 0.3007], ["O", 0.1991, 0.6066, 0.3412], ["O", 0.3029, 0.2818, 0.7989], ["O", 0.7375, 0.9291, 0.7934], ["Y", 0.2844, 0.6347, 0.5262], ["O", 0.862, 0.5823, 0.8483], ["O", 0.5088, 0.1705, 0.3991], ["O", 0.244, 0.5077, 0.7678], ["Be", 0.7072, 0.5367, 0.8383], ["Y", 0.055, 0.3866, 0.357], ["Be", 0.5757, 0.6882, 0.5462], ["Y", 0.7759, 0.0754, 0.4124], ["O", 0.5992, 0.6682, 0.6165], ["Be", 0.7937, 0.2206, 0.2831], ["Be", 0.0324, 0.2465, 0.2503], ["O", 0.9436, 0.3812, 0.8737], ["O", 0.086, 0.2804, 0.4292], ["O", 0.8777, 0.6047, 0.4788], ["Y", 0.7879, 0.7478, 0.3404], ["O", 0.449, 0.5571, 0.5091], ["Be", 0.2405, 0.1549, 0.5579], ["Y", 0.4363, 0.7184, 0.3613], ["Be", 0.4853, 0.2735, 0.6162], ["Be", 0.5817, 0.9002, 0.7988], ["Be", 0.4247, 0.2592, 0.8175], ["Y", 0.1136, 0.0915, 0.3245], ["Be", 0.8619, 0.7481, 0.4902], ["O", 0.9536, 0.2109, 0.798], ["O", 0.3537, 0.3154, 0.3979], ["O", 0.6783, 0.5873, 0.2656], ["O", 0.3563, 0.6607, 0.6695], ["Be", 0.2816, 0.6638, 0.7902], ["Be", 0.2365, 0.7067, 0.674], ["O", 0.9522, 0.2333, 0.6034], ["Y", 0.1442, 0.3927, 0.8476], ["Be", 0.7748, 0.8162, 0.7746], ["O", 0.22, 0.7389, 0.7467], ["Be", 0.8414, 0.0728, 0.7665], ["O", 0.97, 0.4865, 0.7704], ["Y", 0.9667, 0.3366, 0.7047], ["O", 0.9151, 0.8107, 0.4248], ["Be", 0.5787, 0.9029, 0.2687], ["O", 0.8417, 0.5802, 0.3623], ["O", 0.5728, 0.4017, 0.8214], ["O", 0.8003, 0.3634, 0.6605], ["O", 0.8211, 0.8077, 0.7026], ["Be", 0.9422, 0.6789, 0.412], ["O", 0.5685, 0.6115, 0.3935], ["Be", 0.7084, 0.2438, 0.6161], ["Be", 0.5359, 0.5168, 0.653], ["O", 0.0176, 0.8572, 0.2854], ["O", 0.4619, 0.742, 0.7827], ["Be", 0.9988, 0.5853, 0.5084], ["Be", 0.5032, 0.7426, 0.6262], ["Y", 0.7115, 0.4991, 0.5578], ["Be", 0.4775, 0.4586, 0.3588], ["O", 0.7221, 0.2326, 0.7986], ["Be", 0.4922, 0.0337, 0.4279], ["O", 0.8199, 0.9467, 0.602], ["Y", 0.0903, 0.8446, 0.6099], ["O", 0.2051, 0.4148, 0.5587], ["O", 0.2694, 0.0331, 0.5608], ["O", 0.7119, 0.6664, 0.8063], ["O", 0.5953, 0.2576, 0.5794], ["Be", 0.5717, 0.1003, 0.8052], ["O", 0.3191, 0.0975, 0.317], ["Be", 0.8152, 0.6518, 0.6853], ["O", 0.5451, 0.9765, 0.8506], ["O", 0.1161, 0.7568, 0.397], ["Be", 0.666, 0.4437, 0.2859], ["O", 0.4137, 0.866, 0.284], ["O", 0.7018, 0.6906, 0.5077], ["O", 0.892, 0.9882, 0.3641], ["Be", 0.6547, 0.0142, 0.6891], ["O", 0.6033, 0.8505, 0.6767], ["Be", 0.9569, 0.976, 0.4295], ["Be", 0.9377, 0.4972, 0.8364], ["O", 0.6646, 0.5148, 0.6873], ["O", 0.6671, 0.0882, 0.6239], ["Be", 0.4734, 0.7645, 0.7156], ["O", 0.1294, 0.0674, 0.4248], ["Be", 0.9849, 0.8628, 0.7292], ["O", 0.2987, 0.2657, 0.5041], ["O", 0.4892, 0.7919, 0.563], ["O", 0.549, 0.0002, 0.7426], ["O", 0.4173, 0.4709, 0.7016], ["O", 0.817, 0.2551, 0.3524], ["Be", 0.9334, 0.524, 0.6247], ["O", 0.9764, 0.8703, 0.5339], ["O", 0.5519, 0.3703, 0.3346], ["O", 0.943, 0.319, 0.2521], ["Be", 0.046, 0.6267, 0.7335], ["O", 0.9764, 0.0862, 0.2438], ["O", 0.1635, 0.1752, 0.608], ["H", 0.9236, 0.6232, 0.2502], ["H", 0.9993, 0.8729, 0.2449], ["H", 0.3221, 0.4387, 0.2893], ["H", 0.876, 0.0306, 0.2394], ["H", 0.3888, 0.5759, 0.9049], ["H", 0.2353, 0.6963, 0.8857], ["H", 0.5854, 0.992, 0.8895], ["H", 0.9889, 0.9464, 0.8301]]}, "structure_after_r2scan": {"lattice_angstrom": [[11.0, 0.0, 0.0], [-5.5, 9.526, 0.0], [0.0, 0.0, 22.517]], "sites_fractional": [["Mo", 0.1835, 0.7205, 0.0587], ["S", 0.848, 0.3876, 0.9897], ["S", 0.8504, 0.3888, 0.1274], ["Mo", 0.3498, 0.0534, 0.059], ["S", 0.0174, 0.7208, 0.9885], ["S", 0.0173, 0.723, 0.1272], ["Mo", 0.1844, 0.2202, 0.0596], ["S", 0.8497, 0.8867, 0.9883], ["S", 0.8493, 0.8864, 0.127], ["Mo", 0.3499, 0.5524, 0.0595], ["S", 0.0193, 0.222, 0.9886], ["S", 0.0169, 0.2225, 0.1265], ["Mo", 0.5166, 0.8869, 0.0588], ["S", 0.1838, 0.5529, 0.9899], ["S", 0.1825, 0.5533, 0.1284], ["Mo", 0.5172, 0.3863, 0.0599], ["S", 0.1847, 0.055, 0.9892], ["S", 0.1825, 0.0524, 0.1286], ["Mo", 0.683, 0.72, 0.0579], ["S", 0.3511, 0.3848, 0.9915], ["S", 0.3506, 0.3867, 0.1297], ["Mo", 0.8505, 0.0539, 0.0578], ["S", 0.5151, 0.7197, 0.9895], ["S", 0.5172, 0.72, 0.1283], ["Mo", 0.6831, 0.2206, 0.0591], ["S", 0.3501, 0.8872, 0.9894], ["S", 0.3497, 0.8866, 0.1284], ["Mo", 0.8501, 0.5549, 0.0583], ["S", 0.5165, 0.2203, 0.9897], ["S", 0.5165, 0.2188, 0.1292], ["Mo", 0.0168, 0.8878, 0.0578], ["S", 0.6817, 0.5521, 0.9888], ["S", 0.6847, 0.5551, 0.1277], ["Mo", 0.0161, 0.388, 0.0581], ["S", 0.6832, 0.0544, 0.9893], ["S", 0.6849, 0.0537, 0.1274], ["Be", 0.1919, 0.2199, 0.4404], ["Y", 0.1779, 0.9065, 0.4726], ["Be", 0.4141, 0.22, 0.3626], ["O", 0.5781, 0.4163, 0.4694], ["O", 0.4631, 0.3891, 0.597], ["Be", 0.8832, 0.6894, 0.8035], ["O", 0.8228, 0.0887, 0.7009], ["O", 0.7661, 0.2216, 0.4689], ["O", 0.6737, 0.0495, 0.2652], ["Be", 0.8553, 0.255, 0.8294], ["O", 0.2975, 0.8515, 0.6416], ["Be", 0.8877, 0.9417, 0.542], ["O", 0.6014, 0.7686, 0.2834], ["Be", 0.2871, 0.4919, 0.6988], ["O", 0.0696, 0.5791, 0.6645], ["O", 0.9517, 0.8644, 0.8014], ["O", 0.0468, 0.5028, 0.452], ["Be", 0.7304, 0.8188, 0.6494], ["O", 0.1307, 0.7177, 0.5325], ["O", 0.4109, 0.504, 0.303], ["Be", 0.8303, 0.0788, 0.6258], ["O", 0.4434, 0.1294, 0.7985], ["O", 0.1455, 0.2913, 0.2945], ["Y", 0.2464, 0.2155, 0.6994], ["Y", 0.5119, 0.0823, 0.3086], ["Be", 0.5742, 0.5693, 0.4637], ["O", 0.4359, 0.1889, 0.6781], ["Be", 0.1174, 0.286, 0.6087], ["O", 0.3635, 0.5005, 0.8822], ["O", 0.1282, 0.9615, 0.7031], ["Be", 0.879, 0.4125, 0.2424], ["O", 0.3148, 0.6851, 0.4385], ["Be", 0.4212, 0.3171, 0.4607], ["O", 0.8817, 0.0118, 0.4824], ["O", 0.1582, 0.3505, 0.6751], ["Y", 0.4661, 0.5217, 0.7941], ["O", 0.8773, 0.6327, 0.623], ["O", 0.3987, 0.9571, 0.4815], ["O", 0.2142, 0.6285, 0.8543], ["Be", 0.3478, 0.4042, 0.5454], ["O", 0.9429, 0.6854, 0.7381], ["Y", 0.7218, 0.3668, 0.4129], ["Be", 0.555, 0.6112, 0.2691], ["O", 0.5479, 0.9506, 0.3871], ["Y", 0.3284, 0.9636, 0.7288], ["Y", 0.9707, 0.3024, 0.5116], ["Y", 0.637, 0.321, 0.7346], ["O", 0.9157, 0.4572, 0.5587], ["O", 0.9806, 0.5759, 0.2465], ["Y", 0.4585, 0.9884, 0.5722], ["Be", 0.1641, 0.6342, 0.4135], ["O", 0.7212, 0.3361, 0.2613], ["Y", 0.1628, 0.7535, 0.3008], ["O", 0.1914, 0.5933, 0.3413], ["O", 0.2981, 0.274, 0.8005], ["O", 0.7362, 0.921, 0.7941], ["Y", 0.2822, 0.627, 0.5275], ["O", 0.8579, 0.5715, 0.8495], ["O", 0.501, 0.1585, 0.4002], ["O", 0.244, 0.5021, 0.7672], ["Be", 0.7028, 0.5275, 0.8393], ["Y", 0.046, 0.3737, 0.3575], ["Be", 0.572, 0.6787, 0.5463], ["Y", 0.7696, 0.0621, 0.4124], ["O", 0.5968, 0.6582, 0.6168], ["Be", 0.7841, 0.2088, 0.2817], ["Be", 0.024, 0.2346, 0.2494], ["O", 0.9405, 0.3708, 0.8752], ["O", 0.0815, 0.2693, 0.4288], ["O", 0.8727, 0.595, 0.4788], ["Y", 0.7847, 0.7384, 0.3399], ["O", 0.4453, 0.5475, 0.5093], ["Be", 0.2361, 0.145, 0.5578], ["Y", 0.4297, 0.7068, 0.3618], ["Be", 0.4814, 0.2639, 0.6162], ["Be", 0.5798, 0.8919, 0.7987], ["Be", 0.4204, 0.2503, 0.8186], ["Y", 0.1091, 0.0814, 0.3232], ["Be", 0.8583, 0.739, 0.4896], ["O", 0.9513, 0.2021, 0.7982], ["O", 0.3498, 0.3058, 0.3979], ["O", 0.6722, 0.5756, 0.2654], ["O", 0.3535, 0.6516, 0.6686], ["Be", 0.281, 0.6581, 0.7893], ["Be", 0.2341, 0.6983, 0.6737], ["O", 0.9487, 0.2253, 0.6033], ["Y", 0.1409, 0.3867, 0.8452], ["Be", 0.7723, 0.8073, 0.7749], ["O", 0.219, 0.7324, 0.7462], ["Be", 0.8391, 0.0644, 0.7667], ["O", 0.9753, 0.4791, 0.7727], ["Y", 0.9633, 0.3282, 0.7046], ["O", 0.9111, 0.8006, 0.4242], ["Be", 0.5704, 0.8895, 0.2688], ["O", 0.8396, 0.5701, 0.3618], ["O", 0.5679, 0.3924, 0.8235], ["O", 0.7964, 0.3549, 0.6615], ["O", 0.8185, 0.7985, 0.7031], ["Be", 0.9385, 0.6684, 0.412], ["O", 0.5655, 0.6031, 0.3936], ["Be", 0.7062, 0.2354, 0.6163], ["Be", 0.5324, 0.507, 0.6534], ["O", 0.0122, 0.8465, 0.2858], ["O", 0.4606, 0.7346, 0.7823], ["Be", 0.9934, 0.574, 0.5079], ["Be", 0.5014, 0.7336, 0.6262], ["Y", 0.7074, 0.4906, 0.5575], ["Be", 0.4745, 0.4492, 0.3595], ["O", 0.7197, 0.2248, 0.7995], ["Be", 0.4875, 0.0226, 0.4288], ["O", 0.8176, 0.9379, 0.602], ["Y", 0.0868, 0.8328, 0.6096], ["O", 0.2012, 0.4063, 0.5586], ["O", 0.265, 0.023, 0.5609], ["O", 0.7093, 0.6577, 0.8068], ["O", 0.5924, 0.2489, 0.5801], ["Be", 0.5685, 0.0917, 0.8055], ["O", 0.3166, 0.0925, 0.3158], ["Be", 0.8113, 0.6419, 0.6861], ["O", 0.544, 0.9682, 0.8513], ["O", 0.1122, 0.7465, 0.3972], ["Be", 0.6608, 0.4326, 0.2857], ["O", 0.4052, 0.8518, 0.2841], ["O", 0.6983, 0.6828, 0.5074], ["O", 0.8872, 0.9776, 0.3634], ["Be", 0.6522, 0.0056, 0.6891], ["O", 0.6008, 0.8418, 0.6767], ["Be", 0.9537, 0.9661, 0.4287], ["Be", 0.9329, 0.4861, 0.8375], ["O", 0.6606, 0.5057, 0.6894], ["O", 0.6643, 0.0795, 0.6242], ["Be", 0.4701, 0.7564, 0.7152], ["O", 0.1259, 0.0566, 0.4234], ["Be", 0.9831, 0.8528, 0.7299], ["O", 0.294, 0.255, 0.5039], ["O", 0.4887, 0.783, 0.5628], ["O", 0.5471, 0.9925, 0.7427], ["O", 0.4131, 0.4605, 0.7018], ["O", 0.8066, 0.2409, 0.3515], ["Be", 0.9284, 0.5141, 0.625], ["O", 0.9737, 0.8606, 0.5334], ["O", 0.5503, 0.3619, 0.3359], ["O", 0.9338, 0.3066, 0.2505], ["Be", 0.0449, 0.6179, 0.7343], ["O", 0.9693, 0.0745, 0.2407], ["O", 0.1609, 0.1676, 0.608], ["H", 0.9171, 0.6132, 0.2479], ["H", 0.9921, 0.8608, 0.2453], ["H", 0.3172, 0.4282, 0.2897], ["H", 0.868, 0.0191, 0.2402], ["H", 0.3727, 0.5896, 0.8933], ["H", 0.2178, 0.7011, 0.8791], ["H", 0.5951, 0.9901, 0.888], ["H", 0.9865, 0.938, 0.8304]]}, "definitions": "The barrier for holes is the channel's valence edge less the insulator's, and that for electrons is the insulator's conduction edge less the channel's. By our own rule, the glass's valence edge passes over one filled level for every 20 anions, which in oxides usually puts it 0.2 to 0.7 eV under the highest, and with nitrogen can put it further. Its conduction edge passes over up to as many empty levels that are spread over fewer than ten atoms.", "run_times": ["r²SCAN and HSE06 on the channel in our DFT code, 2 runs (3 to 12 atoms): 8 to 30 s each on 16 vCPUs (AMD EPYC, Intel Xeon).", "melt, quench and vibrations of the glass with PET-MAD, 6 runs (129 atoms): 2,192 to 3,341 s each on 4 vCPUs (AMD EPYC).", "r²SCAN relaxation of the glass in our DFT code, 6 runs (129 atoms): 73 to 225 s each on 16 vCPUs (AMD EPYC, Intel Xeon).", "levels of the glass in our DFT code, once with HSE06 and twice with dielectric-dependent PBE0, 6 runs (129 atoms): 179 to 435 s each on 16 vCPUs (AMD EPYC, Intel Xeon).", "melt and quench of the film with PET-MAD, 16 runs (154 atoms): 1,978 to 3,199 s each on 4 vCPUs (AMD EPYC).", "relaxation of the sheet on the film with PET-MAD and D3, 16 runs (190 atoms): 588 to 1,323 s each on 4 vCPUs (AMD EPYC).", "r²SCAN+rVV10 relaxation of the stack in our DFT code, 16 runs (190 atoms): 67 to 285 s each on 16 vCPUs (AMD EPYC)."]}